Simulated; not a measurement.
{"formula": "Cd2ZnO3", "space_group": "Imm2", "property": "effective masses", "method": {"name": "r²SCAN without spin–orbit coupling or phonons, as the bare bands' conductivity masses, averaged over each edge's carriers at 300 K", "program": "The DFT code and BoltzTraP2 26.3.1"}, "notes": ["A carrier's mass is the harmonic mean over directions.", "The distance to the next band is the least at one k-point, among the states within 0.1 eV of the edge.", "A density-of-states mass gives the effective density of states at 300 K, and can lie under the conductivity mass where a band isn't parabolic.", "The remaining notes are on the crystal's structure and ground state.", "The gap of an oxide of Zn, Cd, In or tetravalent Sn in r²SCAN is often half the real one."], "caution": "Some of these results are doubtful; see the notes after them.", "values": {"electron_mass_mₑ": 0.083, "electron_masses_by_direction_mₑ": {"along b": 0.078, "along a": 0.086, "along c": 0.086}, "electron_density_of_states_mass_mₑ": 0.071, "effective_density_of_conduction_states_at_300_K_per_cm3": 4.8e+17, "conduction_bottom_at": "Γ", "distance_to_the_next_conduction_band_eV": "over 5", "hole_mass_mₑ": 1.7, "hole_masses_by_direction_mₑ": {"along b": 1.4, "along c": 1.7, "along a": 2.3}, "hole_density_of_states_mass_mₑ": 2.8, "effective_density_of_valence_states_at_300_K_per_cm3": 1.2e+20, "valence_top_at": "Γ", "distance_to_the_next_valence_band_eV": 0.0}, "structure": {"cell": {"a": 3.421, "b": 10.412, "c": 4.925}, "sites": [["Cd", "4d", 0, 0.3368, 0], ["Zn", "2a", 0, 0, 0.0044], ["O", "2b", 0, 0.5, 0.7156], ["O", "4d", 0, 0.1548, 0.7772]], "relaxed_in": "r²SCAN", "starting_structure": "a calculated one from the Alexandria database"}, "ground_state": {"method": "r²SCAN", "program": "dft", "energy_above_hull_meV_per_atom": 77, "magnetic_order": "none"}, "notes_on_the_results": {"notes": ["Electrons, whose edge lies at Γ: 0.078 mₑ along b, 0.086 along a and 0.086 along c, with a harmonic mean of 0.083. Their density-of-states mass, with all bands and valleys, is 0.071 mₑ. At the edge's own wavevector, the next band lies 6.18 eV higher. Among the states within 0.1 eV of the edge, that vertical distance falls to about 5.98 eV.", "The gap of these bands, 0.23 eV, is well under HSE06's with spin–orbit coupling, 1.25, so a light band's mass is probably too light."], "on_the_method": {"known_error": "These bands' gap is far from HSE06's, which our tests don't cover, and a light band's mass can then be off by a factor of two or more."}}, "run_times": {"this_property": ["r²SCAN single point with band energies, 5 runs (6 atoms, 243 k-points): from 14 s (bands at 103 k-points) to 37 s (bands at 320 k-points) on 4 vCPUs, summing to 2.1 min.", "BoltzTraP2, band interpolation and Boltzmann transport (6 atoms, 4 bands, 586 irreducible k-points): 7 s on 4 vCPUs (AMD EPYC).", "Together these used 9.0 vCPU-minutes."]}}